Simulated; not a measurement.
{"formula": "AgB2PO6", "space_group": "C2/c", "property": "effective masses", "method": {"name": "r²SCAN+rVV10 without spin–orbit coupling or phonons, as the bare bands' conductivity masses, averaged over each edge's carriers at 300 K", "program": "The DFT code and BoltzTraP2 26.3.1", "known_error": "We have no test on bands as narrow as its holes', whose masses depend strongly on the functional, and whose real carriers often hop as small polarons, while in our tests the electrons' masses of 12 semiconductors were 8% off HSE06's."}, "notes": ["A carrier's mass is the harmonic mean over directions.", "The distance to the next band is the least at one k-point, among the states within 0.1 eV of the edge.", "Coordinates of k are in the reciprocal axes of the conventional cell.", "The remaining notes are on the crystal's structure and ground state.", "r²SCAN+rVV10 puts Cu's and Ag's filled d levels too high, so such a compound's gap is typically 0.8 to 1.5 eV too narrow, and can close."], "structure": {"cell": {"a": 9.995, "b": 10.351, "c": 4.627, "beta": 111.7}, "sites": [["Ag", "4e", 0, 0.0742, 0.25], ["B", "8f", 0.191, 0.4533, 0.0667], ["P", "4e", 0, 0.7258, 0.25], ["O", "8f", 0.0792, 0.3698, 0.032], ["O", "8f", 0.1097, 0.199, 0.6701], ["O", "8f", 0.2416, 0.4727, 0.8293]], "relaxed_in": "r²SCAN+rVV10", "starting_structure": "a calculated one from the Alexandria database"}, "values": {"electron_mass_mₑ": 0.94, "electron_masses_by_direction_mₑ": {"at 7° from the normal to the ab plane": 0.72, "along b": 0.95, "at 7° from a": 1.3}, "electron_density_of_states_mass_mₑ": 0.93, "effective_density_of_conduction_states_at_300_K_per_cm3": 2.2e+19, "conduction_bottom_at": "Γ", "distance_to_the_next_conduction_band_eV": 3.49, "hole_mass_mₑ": 5.4, "hole_masses_by_direction_mₑ": {"at 5° from c": 2.3, "along b": 11, "at 5° from the normal to the bc plane": 28}, "hole_density_of_states_mass_mₑ": 5.7, "effective_density_of_valence_states_at_300_K_per_cm3": 3.4e+20, "valence_top_at": "zone-boundary point k = (0, 1, 0)", "distance_to_the_next_valence_band_eV": 0.75}, "ground_state": {"method": "r²SCAN+rVV10", "program": "dft", "energy_above_hull_meV_per_atom": 105, "magnetic_order": "none"}, "run_times": {"this_property": ["r²SCAN+rVV10 single point with band energies, 5 runs (20 atoms, 45 k-points): from 8 s (bands at 84 k-points) to 13 s (bands at 284 k-points) on 16 vCPUs (AMD EPYC), summing to 56 s.", "BoltzTraP2, band interpolation and Boltzmann transport (20 atoms, 3 bands, 509 irreducible k-points): 7 s on 4 vCPUs (AMD EPYC).", "Together these used 15 vCPU-minutes."]}}